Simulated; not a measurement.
{"formula": "Ba2InBi2", "space_group": "Cmc2_1", "property": "electric field gradients and quadrupole couplings", "method": {"name": "r²SCAN+rVV10", "program": "dft", "known_error": "In our tests on 74 crystals, 83 quadrupole couplings of various elements lay typically 10% from the measured ones, and within 25% four times in five, though small ones can be far off."}, "notes": ["The gradients are for atoms at rest. Vzz is the tensor's principal value of largest size. A coupling is the size of eQVzz/h, for the isotope's tabulated quadrupole moment Q (Stone, IAEA, INDC(NDS)-0833, 2021, and for Bi arXiv:2503.19488). A site's number counts its element's sites in the structure's order. The gradients are calculated with harder PAW data than usual, which can change the gradients at elements other than Bi by about a tenth.", "Spin–orbit coupling is left out, which can move the gradients at and beside In and Bi. In our tests it moved some heavy elements' by next to nothing, and Bi's in Bi₂Se₃ by over half."], "caution": "Some of these results are doubtful; see the notes after them.", "values": {"sites": {"Ba1": {"Vzz_1e21_V_per_m2": 5.73, "asymmetry": 0.16, "isotope": "137Ba", "quadrupole_coupling_size_MHz": 32.7, "highest_NQR_line_MHz": 16.4}, "Ba2": {"Vzz_1e21_V_per_m2": 3.68, "asymmetry": 0.43, "isotope": "137Ba", "quadrupole_coupling_size_MHz": 21.0, "highest_NQR_line_MHz": 10.8}, "In": {"Vzz_1e21_V_per_m2": 4.64, "asymmetry": 0.23, "isotope": "115In", "quadrupole_coupling_size_MHz": 86.6, "highest_NQR_line_MHz": 14.4}, "Bi1": {"Vzz_1e21_V_per_m2": -50.4, "asymmetry": 0.68, "Vzz_axis": "at 86° to its shortest bond (to In)", "isotope": "209Bi", "quadrupole_coupling_size_MHz": 515, "highest_NQR_line_MHz": 82.5}, "Bi2": {"Vzz_1e21_V_per_m2": 67.8, "asymmetry": 0.47, "Vzz_axis": "at 22° to its shortest bond (to In)", "isotope": "209Bi", "quadrupole_coupling_size_MHz": 692, "highest_NQR_line_MHz": 113}}}, "structure": {"cell": {"a": 4.975, "b": 18.279, "c": 9.159}, "sites": [["Ba", "4a", 0, 0.0323, 0], ["Ba", "4a", 0, 0.2026, 0.3564], ["In", "4a", 0, 0.4087, 0.1439], ["Bi", "4a", 0, 0.1729, 0.7377], ["Bi", "4a", 0, 0.4393, 0.7863]], "relaxed_in": "r²SCAN+rVV10", "starting_structure": "a calculated one from the Alexandria database"}, "ground_state": {"method": "r²SCAN+rVV10", "program": "dft", "energy_above_hull_meV_per_atom": 70, "magnetic_order": "none"}, "notes_on_the_results": {"notes": ["By Löwdin's projections, Bi1's p orbital along the axis of Vzz holds 1.40 electrons, and the two across it 1.15 each on average; Bi2's p orbital along the axis of Vzz holds 1.01 electrons, and the two across it 1.34 each on average. These counts move charge from anions to cations, so they compare only between sites with like neighbours, and to about 0.03 electron. In our tests such counts followed large changes of a gradient, but not always those of about 10%.", "At Ba1, Ba2 and In, a coarser mesh of k-points may change the gradient by up to a quarter, or by 0.04 × 10²¹ V/m² where it is small.", "The remaining notes are on the crystal's structure and ground state.", "Started from a learned potential's guess instead, DFT relaxes the crystal into another form, with space group Cmc2_1 and 39.21 Å³ per atom, which is 4 meV per atom lower."]}, "run_times": {"this_property": ["r²SCAN+rVV10 single point with electric field gradients, 2 runs (10 atoms, 800 eV cutoff): 2.1 min (540 k-points) and 3.3 min (1,120 k-points) on 16 vCPUs (AMD EPYC).", "r²SCAN+rVV10 single point (10 atoms, 240 k-points): 30 s on 16 vCPUs (AMD EPYC).", "Together these used 94 vCPU-minutes."]}}